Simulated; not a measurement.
{"series": "Ions by the loss of Me from SnMeₙ(CF3), in the gas", "what_changes": "the number of Me ligands, n", "about": "These values are gathered from the members' own records, and the series may have further members that aren't given here. A pair of members is compared in the methods that have both. The methods disagree on it if two put it in opposite orders, each by more than any stated margin, and it's otherwise too close to tell if one is within that margin. Signs are counted likewise. A percentage is null where the mean size is within the margin. Agreement between methods doesn't show that they're right.", "quantities": [{"quantity": "the threshold at 0 K of dissociative attachment, with the electron on what is lost, in eV", "methods_and_checks": ["A threshold is the least energy that an electron has to bring for the parts at rest, with no barrier or resonance calculated, and a negative one means that the step gives out energy. Single points in PySCF, in a triple-zeta basis with diffuse functions (quadruple zeta for CCSD(T)), on ωB97X-D3(BJ) structures, with a shared spin–orbit shift and, unless the value is vertical, zero-point energy. A member may never have been made. Each ion has the lowest form that any start reached. Other isomers weren't searched for, and may lie lower. Thresholds of attachment aren't checked against measurements."], "members": [{"member": "e⁻ + SnMe(CF3) → Sn(CF3) + CH3⁻", "ωB97M-V": 2.37, "PBE0-D3(BJ)": 2.44, "r²SCAN-D4": 2.36, "B2GP-PLYP-D3(BJ)": 2.42, "CCSD(T)": 2.37}, {"member": "e⁻ + SnMe2(CF3) → SnMe(CF3) + CH3⁻", "ωB97M-V": 1.56, "PBE0-D3(BJ)": 1.71, "r²SCAN-D4": 1.69, "B2GP-PLYP-D3(BJ)": 1.56, "CCSD(T)": 1.52}, {"member": "e⁻ + SnMe3(CF3) → SnMe2(CF3) + CH3⁻", "ωB97M-V": 2.96, "PBE0-D3(BJ)": 2.98, "r²SCAN-D4": 2.83, "B2GP-PLYP-D3(BJ)": 3.0}], "agreement": {"margin": 0.05, "all methods": {"on_each_member's_sign": {"agree": 3, "disagree": 0}, "on_each_pair's_order": {"agree": 3, "disagree": 0}}, "PBE0-D3(BJ) against ωB97M-V": {"on_each_member's_sign": {"agree": 3, "disagree": 0}, "on_each_pair's_order": {"agree": 3, "disagree": 0}, "mean_difference": 0.08, "mean_absolute_difference_as_percent_of_the_mean_size": 3.5, "mean_absolute_difference_in_changes_between_members_as_percent_of_their_mean_size": 9.3}, "r²SCAN-D4 against ωB97M-V": {"on_each_member's_sign": {"agree": 3, "disagree": 0}, "on_each_pair's_order": {"agree": 3, "disagree": 0}, "mean_difference": -0.00333, "mean_absolute_difference_as_percent_of_the_mean_size": 3.9, "mean_absolute_difference_in_changes_between_members_as_percent_of_their_mean_size": 18.6}, "B2GP-PLYP-D3(BJ) against ωB97M-V": {"on_each_member's_sign": {"agree": 3, "disagree": 0}, "on_each_pair's_order": {"agree": 3, "disagree": 0}, "mean_difference": 0.03, "mean_absolute_difference_as_percent_of_the_mean_size": 1.3, "mean_absolute_difference_in_changes_between_members_as_percent_of_their_mean_size": 3.6}, "CCSD(T) against ωB97M-V": {"on_each_member's_sign": {"agree": 2, "disagree": 0}, "on_each_pair's_order": {"agree": 1, "disagree": 0}, "mean_difference": -0.02, "mean_absolute_difference_as_percent_of_the_mean_size": 1.0, "mean_absolute_difference_in_changes_between_members_as_percent_of_their_mean_size": 4.9}}}, {"quantity": "the threshold at 0 K of dissociative ionisation, in eV", "methods_and_checks": ["A threshold is the least energy that an electron has to bring for the parts at rest, with no barrier or resonance calculated, and a negative one means that the step gives out energy. Single points in PySCF, in a triple-zeta basis with diffuse functions (quadruple zeta for CCSD(T)), on ωB97X-D3(BJ) structures, with a shared spin–orbit shift and, unless the value is vertical, zero-point energy. A member may never have been made. Each ion has the lowest form that any start reached. Other isomers weren't searched for, and may lie lower. The check that follows covers only the members that are marked as within it. On 16 measured thresholds of dissociative ionisation (of halomethanes, three hydrides and three carbonyls), ωB97M-V is off by a mean of 0.25 eV (2.1%), which passes the limit of 3% that was set beforehand, as do its trends."], "members": [{"member": "e⁻ + SnMe(CF3) → Sn(CF3)⁺ + CH3 + 2 e⁻", "ωB97M-V": 10.12, "PBE0-D3(BJ)": 10.07, "r²SCAN-D4": 10.03, "B2GP-PLYP-D3(BJ)": 10.06, "CCSD(T)": 10.15}, {"member": "e⁻ + SnMe2(CF3) → SnMe(CF3)⁺ + CH3 + 2 e⁻", "ωB97M-V": 10.17, "PBE0-D3(BJ)": 10.02, "r²SCAN-D4": 9.91, "B2GP-PLYP-D3(BJ)": 10.09, "CCSD(T)": 10.24}, {"member": "e⁻ + SnMe3(CF3) → SnMe2(CF3)⁺ + CH3 + 2 e⁻", "ωB97M-V": 10.16, "PBE0-D3(BJ)": 10.01, "r²SCAN-D4": 9.9, "B2GP-PLYP-D3(BJ)": 10.08}], "agreement": {"margin": 0.05, "all methods": {"on_each_member's_sign": {"agree": 3, "disagree": 0}, "on_each_pair's_order": {"agree": 0, "disagree": 1, "too_close_to_tell": 2}}, "PBE0-D3(BJ) against ωB97M-V": {"on_each_member's_sign": {"agree": 3, "disagree": 0}, "on_each_pair's_order": {"agree": 0, "disagree": 0, "too_close_to_tell": 3}, "mean_difference": -0.117, "mean_absolute_difference_as_percent_of_the_mean_size": 1.1, "mean_absolute_difference_in_changes_between_members_as_percent_of_their_mean_size": null}, "r²SCAN-D4 against ωB97M-V": {"on_each_member's_sign": {"agree": 3, "disagree": 0}, "on_each_pair's_order": {"agree": 0, "disagree": 0, "too_close_to_tell": 3}, "mean_difference": -0.203, "mean_absolute_difference_as_percent_of_the_mean_size": 2.0, "mean_absolute_difference_in_changes_between_members_as_percent_of_their_mean_size": null}, "B2GP-PLYP-D3(BJ) against ωB97M-V": {"on_each_member's_sign": {"agree": 3, "disagree": 0}, "on_each_pair's_order": {"agree": 0, "disagree": 0, "too_close_to_tell": 3}, "mean_difference": -0.0733, "mean_absolute_difference_as_percent_of_the_mean_size": 0.7, "mean_absolute_difference_in_changes_between_members_as_percent_of_their_mean_size": null}, "CCSD(T) against ωB97M-V": {"on_each_member's_sign": {"agree": 2, "disagree": 0}, "on_each_pair's_order": {"agree": 0, "disagree": 0, "too_close_to_tell": 1}, "mean_difference": 0.05, "mean_absolute_difference_as_percent_of_the_mean_size": 0.5, "mean_absolute_difference_in_changes_between_members_as_percent_of_their_mean_size": 80.0}}}, {"quantity": "the threshold at 0 K of dissociative attachment, with the electron on what remains, in eV", "methods_and_checks": ["A threshold is the least energy that an electron has to bring for the parts at rest, with no barrier or resonance calculated, and a negative one means that the step gives out energy. Single points in PySCF, in a triple-zeta basis with diffuse functions (quadruple zeta for CCSD(T)), on ωB97X-D3(BJ) structures, with a shared spin–orbit shift and, unless the value is vertical, zero-point energy. A member may never have been made. Each ion has the lowest form that any start reached. Other isomers weren't searched for, and may lie lower. Thresholds of attachment aren't checked against measurements."], "members": [{"member": "e⁻ + SnMe(CF3) → Sn(CF3)⁻ + CH3", "ωB97M-V": 0.8, "PBE0-D3(BJ)": 0.66, "r²SCAN-D4": 0.42, "B2GP-PLYP-D3(BJ)": 0.73, "CCSD(T)": 0.7}, {"member": "e⁻ + SnMe2(CF3) → SnMe(CF3)⁻ + CH3", "ωB97M-V": 0.15, "PBE0-D3(BJ)": 0.15, "r²SCAN-D4": -0.03, "B2GP-PLYP-D3(BJ)": 0.06, "CCSD(T)": 0.07}, {"member": "e⁻ + SnMe3(CF3) → SnMe2(CF3)⁻ + CH3", "ωB97M-V": 0.66, "PBE0-D3(BJ)": 0.69, "r²SCAN-D4": 0.44, "B2GP-PLYP-D3(BJ)": 0.6}], "agreement": {"margin": 0.05, "all methods": {"on_each_member's_sign": {"agree": 2, "disagree": 0, "too_close_to_tell": 1}, "on_each_pair's_order": {"agree": 2, "disagree": 0, "too_close_to_tell": 1}}, "PBE0-D3(BJ) against ωB97M-V": {"on_each_member's_sign": {"agree": 3, "disagree": 0}, "on_each_pair's_order": {"agree": 2, "disagree": 0, "too_close_to_tell": 1}, "mean_difference": -0.0367, "mean_absolute_difference_as_percent_of_the_mean_size": 10.6, "mean_absolute_difference_in_changes_between_members_as_percent_of_their_mean_size": 26.2}, "r²SCAN-D4 against ωB97M-V": {"on_each_member's_sign": {"agree": 2, "disagree": 0, "too_close_to_tell": 1}, "on_each_pair's_order": {"agree": 2, "disagree": 0, "too_close_to_tell": 1}, "mean_difference": -0.26, "mean_absolute_difference_as_percent_of_the_mean_size": 48.4, "mean_absolute_difference_in_changes_between_members_as_percent_of_their_mean_size": 30.8}, "B2GP-PLYP-D3(BJ) against ωB97M-V": {"on_each_member's_sign": {"agree": 3, "disagree": 0}, "on_each_pair's_order": {"agree": 3, "disagree": 0}, "mean_difference": -0.0733, "mean_absolute_difference_as_percent_of_the_mean_size": 13.7, "mean_absolute_difference_in_changes_between_members_as_percent_of_their_mean_size": 4.6}, "CCSD(T) against ωB97M-V": {"on_each_member's_sign": {"agree": 2, "disagree": 0}, "on_each_pair's_order": {"agree": 1, "disagree": 0}, "mean_difference": -0.09, "mean_absolute_difference_as_percent_of_the_mean_size": 18.9, "mean_absolute_difference_in_changes_between_members_as_percent_of_their_mean_size": 3.1}}}]}